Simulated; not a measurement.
{"material": "amorphous SiO₂/largely crystalline HfO₂ with an oxide layer of 75% Ba and 25% Ag", "family": "dipole layers between amorphous silica and largely crystalline hafnia", "design": {"dopant": "Ba", "codopant": "Ag", "share": 25}, "added_cations_1e14_per_cm2": {"Ag": 1.81, "Ba": 5.44}, "method": "Learned potentials made this structure. NEP89 quenched the two films, and PET-MAD relaxed them, and then, with every mass set to 25 u, melted the middle of the stack at 5000 K, held it at 3200 K for 4.5 ps, cooled it to 1400 K in 9 ps and then to 100 K, and relaxed it. r²SCAN at 500 eV (PAW, Γ point, dipole correction) then relaxed it for up to 12 steps, towards 0.12 eV/Å. Atoms tagged 0 stayed where the potentials put them, and those tagged 2 moved as one body. The undoped stacks' and crystalline oxides' values were calculated beforehand in the DFT code, with the same PAW files. A threshold shift is the vacuum step of a blank, which is the same stack with a layer of HfO₂, less this stack's.", "check_against_measurements": "This method missed its check: for six elements, differences between mean shifts were 0.32 V off, where 0.25 was allowed and predicting no change gives 0.44. That supports a large change's direction, and not its size. The other quantities are unchecked. No measured shift was compared for Ag. No measured shift was compared for Ba.", "limits": "There is no silicon channel, gate metal or fixed charge, and the layer was put at the interface by hand. The potentials have no explicit long-range electrostatics. PET-MAD's energies favour large dipoles more than r²SCAN's do, so it probably exaggerates differences between layers. The slab's free faces can set its gap. The melt's height is fixed by an assumed volume for each oxide, which the added thickness mostly repeats.", "note": "This is one small glass. Its step scatters from glass to glass by 0.6 to 1.2 V, depending on the layer, so only the mean of many is a prediction. A state's shares are as the DFT code divides it among the atoms, and another division would give other shares.", "zero_of_the_shifts": "The blank only adds HfO₂ to HfO₂, which should shift nothing, yet its vacuum step lies 0.26 ± 0.05 V from that of the stack with no layer, for an unknown cause. So the zero of these shifts is unsure by about that much, and those from the blank were mostly more negative than the measured ones.", "threshold_shift_of_all_cells_V": {"mean": -1.365, "standard_error": 0.095, "cells": 126, "mean_from_the_stack_with_no_layer": -1.102}, "r2SCAN": {"vacuum_step_hafnia_less_silica_eV": 1.588, "slab_gap_eV": 2.101, "highest_filled_state_shares": {"Si": 0.02, "O": 0.49, "Hf": 0.0, "Ag": 0.48, "Ba": 0.01}, "lowest_empty_state_shares": {"Si": 0.32, "O": 0.65, "Hf": 0.0, "Ag": 0.01, "Ba": 0.02}, "threshold_shift_V": -3.563, "largest_force_left_eV_per_angstrom": 0.115, "dopants": {"Ag": {"effective_coordination_number": 2.21, "oxygen_bond_angstrom": 2.181, "share_of_its_oxygens_on_Si": 1.0, "share_of_its_oxygens_on_Hf": 0.0}, "Ba": {"effective_coordination_number": 5.13, "oxygen_bond_angstrom": 2.671, "share_of_its_oxygens_on_Si": 0.82, "share_of_its_oxygens_on_Hf": 0.32}}, "Si_O_Si_bridges": 40, "oxygens_on_one_Si": 16, "O_O_bonds": 0}, "structure_from_the_learned_potentials": {"cell_angstrom": [10.5, 10.5, 30.0], "elements": "Si Si O O O Si O Si Si O O Si O O Si O O O O O O Si O O Si Si Si Si O O O Si O O O O Si O Si O O O O O Si O O O Si O O Si O Si O O Si O O O Si O Si O O O O O Si O Si O O O O Hf O Hf O Hf O O Hf O Hf Hf O O Hf O O O Hf O Hf O Hf O O O Hf O Hf O Hf Hf O Hf O O O O O O O O O O O O Hf O O O O Hf Hf O O Hf O O O Hf Hf Hf O Hf O O Hf O O O O Ag O Ba O Ag Ba O Ba Ba O O O Ba Ba", "tags": "011011000100011110110110101111011001110111111100100100111010000011000100212111112222122221121212211111221112212111212121221212121222212221112211111111111111111", "positions_angstrom": [[5.265, 9.789, 6.509], [7.606, 5.73, 9.586], [0.248, 3.177, 13.739], [4.364, 3.748, 6.914], [8.627, 5.112, 10.676], [1.2, 4.324, 13.199], [2.082, 4.79, 7.564], [4.171, 7.804, 8.522], [0.012, 1.104, 7.236], [4.252, 1.885, 12.212], [4.382, 6.175, 8.242], [0.307, 8.926, 6.244], [2.952, 1.602, 7.719], [8.085, 1.899, 12.953], [8.942, 9.28, 11.345], [0.302, 7.277, 18.807], [7.641, 6.382, 13.107], [5.263, 8.869, 7.886], [9.672, 2.708, 10.869], [8.625, 0.329, 10.824], [6.665, 4.502, 9.035], [4.105, 8.295, 11.707], [1.81, 2.933, 9.437], [0.81, 10.486, 6.348], [8.413, 1.871, 11.426], [8.231, 9.89, 6.481], [2.415, 9.225, 13.709], [6.86, 7.234, 12.062], [2.778, 3.953, 12.781], [2.696, 8.141, 12.445], [0.596, 0.721, 8.734], [7.416, 9.47, 17.043], [9.494, 3.287, 16.972], [3.448, 6.298, 5.873], [4.139, 8.991, 5.583], [7.427, 8.802, 11.826], [3.368, 0.629, 11.824], [7.069, 2.364, 10.59], [2.056, 1.378, 9.052], [1.206, 5.671, 14.105], [9.284, 8.369, 10.029], [1.156, 8.951, 14.598], [6.736, 6.775, 10.458], [4.934, 4.01, 11.04], [10.019, 4.274, 10.626], [4.49, 9.905, 11.749], [1.498, 8.148, 5.453], [10.365, 4.466, 9.041], [0.428, 2.505, 17.051], [6.758, 9.815, 5.823], [2.825, 8.132, 7.664], [5.964, 3.395, 9.986], [8.307, 6.558, 8.334], [2.994, 7.885, 6.056], [4.07, 8.057, 10.086], [2.26, 0.194, 12.899], [4.324, 3.525, 12.563], [8.932, 0.849, 6.873], [10.038, 9.202, 12.432], [9.318, 9.075, 5.555], [3.603, 5.219, 7.134], [0.397, 2.699, 7.125], [4.455, 2.186, 7.52], [5.073, 0.924, 6.683], [5.264, 7.466, 12.424], [0.588, 4.838, 11.663], [5.297, 2.321, 8.919], [10.45, 8.149, 7.663], [1.056, 3.74, 8.234], [2.822, 0.648, 10.265], [9.045, 8.014, 8.492], [8.076, 9.159, 7.914], [2.117, 5.657, 24.487], [5.687, 9.806, 20.812], [9.113, 5.656, 24.484], [9.192, 8.496, 19.21], [9.049, 9.818, 20.825], [3.885, 5.945, 20.412], [9.135, 1.84, 20.521], [7.381, 0.74, 20.373], [9.106, 2.847, 24.543], [2.112, 0.406, 24.493], [0.364, 1.698, 24.121], [0.368, 0.444, 22.537], [9.016, 3.364, 19.085], [9.119, 9.536, 23.024], [9.118, 0.408, 24.495], [0.363, 3.171, 22.735], [3.865, 6.946, 24.119], [0.673, 1.176, 16.227], [5.974, 8.652, 17.087], [5.614, 8.096, 24.546], [7.385, 5.969, 20.437], [5.61, 0.406, 24.48], [2.114, 8.489, 19.081], [7.372, 0.439, 22.537], [2.116, 4.284, 23.016], [9.044, 4.538, 20.853], [2.111, 1.846, 20.526], [0.415, 9.796, 18.959], [5.618, 3.282, 19.308], [5.611, 1.825, 20.724], [9.11, 4.282, 23.017], [7.351, 5.693, 22.537], [0.373, 5.929, 20.429], [3.84, 0.696, 20.411], [0.367, 2.041, 18.699], [5.608, 4.286, 23.02], [2.117, 2.848, 24.544], [7.375, 7.465, 19.056], [2.115, 8.098, 24.545], [3.837, 9.839, 18.919], [2.266, 8.309, 17.113], [5.611, 4.525, 20.895], [7.369, 8.417, 22.734], [7.474, 0.02, 15.828], [5.61, 5.654, 24.498], [8.804, 8.607, 17.109], [3.853, 0.437, 22.532], [2.182, 4.556, 20.871], [5.615, 9.528, 23.016], [5.607, 2.846, 24.544], [2.132, 9.827, 20.882], [3.866, 8.413, 22.726], [7.398, 10.005, 18.672], [3.86, 1.697, 24.113], [2.207, 3.383, 19.126], [3.862, 3.161, 22.719], [5.596, 7.049, 20.737], [7.364, 6.946, 24.121], [0.368, 8.417, 22.724], [0.369, 5.694, 22.532], [7.357, 3.166, 22.725], [0.392, 0.689, 20.386], [0.368, 6.95, 24.115], [2.116, 9.534, 23.018], [3.869, 5.69, 22.535], [5.595, 8.485, 19.224], [7.303, 4.637, 18.868], [2.138, 7.047, 20.55], [7.36, 1.7, 24.115], [9.12, 8.096, 24.547], [3.956, 2.076, 18.78], [7.276, 2.154, 18.843], [1.83, 3.344, 17.102], [0.146, 7.146, 12.832], [4.008, 7.284, 18.808], [6.246, 10.39, 9.905], [5.35, 3.895, 13.696], [5.778, 10.12, 14.624], [7.861, 4.077, 14.317], [9.166, 7.057, 20.709], [3.004, 0.383, 16.613], [0.262, 7.036, 16.154], [3.79, 9.272, 14.57], [0.359, 4.539, 19.025], [3.936, 4.591, 18.872], [4.127, 7.011, 16.112], [9.812, 0.486, 14.362]]}, "structure_after_r2SCAN": {"cell_angstrom": [10.5, 10.5, 30.0], "elements": "Si Si O O O Si O Si Si O O Si O O Si O O O O O O Si O O Si Si Si Si O O O Si O O O O Si O Si O O O O O Si O O O Si O O Si O Si O O Si O O O Si O Si O O O O O Si O Si O O O O Hf O Hf O Hf O O Hf O Hf Hf O O Hf O O O Hf O Hf O Hf O O O Hf O Hf O Hf Hf O Hf O O O O O O O O O O O O Hf O O O O Hf Hf O O Hf O O O Hf Hf Hf O Hf O O Hf O O O O Ag O Ba O Ag Ba O Ba Ba O O O Ba Ba", "tags": "011011000100011110110110101111011001110111111100100100111010000011000100212111112222122221121212211111221112212111212121221212121222212221112211111111111111111", "positions_angstrom": [[5.265, 9.789, 6.509], [7.612, 5.726, 9.59], [0.274, 3.19, 13.627], [4.364, 3.748, 6.914], [8.64, 5.118, 10.678], [1.229, 4.364, 13.144], [2.082, 4.79, 7.564], [4.171, 7.804, 8.522], [0.012, 1.104, 7.236], [4.246, 1.913, 12.15], [4.382, 6.175, 8.242], [0.307, 8.926, 6.244], [2.952, 1.602, 7.719], [8.177, 1.856, 12.957], [8.959, 9.301, 11.34], [0.689, 7.65, 18.824], [7.666, 6.407, 13.093], [5.263, 8.869, 7.886], [9.673, 2.712, 10.836], [8.626, 0.331, 10.771], [6.665, 4.502, 9.035], [4.123, 8.309, 11.715], [1.817, 2.932, 9.427], [0.81, 10.486, 6.348], [8.441, 1.856, 11.423], [8.231, 9.89, 6.481], [2.536, 9.293, 13.759], [6.88, 7.248, 12.045], [2.831, 4.015, 12.796], [2.746, 8.173, 12.505], [0.596, 0.721, 8.734], [7.754, 9.786, 17.041], [9.875, 3.636, 16.949], [3.448, 6.298, 5.873], [4.139, 8.991, 5.583], [7.442, 8.81, 11.788], [3.383, 0.64, 11.803], [7.074, 2.364, 10.609], [2.056, 1.378, 9.052], [1.126, 5.69, 14.063], [9.309, 8.378, 10.024], [1.281, 8.995, 14.639], [6.742, 6.777, 10.445], [4.937, 4.034, 11.02], [10.031, 4.277, 10.624], [4.506, 9.919, 11.712], [1.498, 8.148, 5.453], [10.365, 4.466, 9.041], [0.798, 2.832, 17.023], [6.758, 9.815, 5.823], [2.825, 8.132, 7.664], [5.976, 3.394, 9.996], [8.307, 6.558, 8.334], [2.994, 7.885, 6.056], [4.062, 8.057, 10.084], [2.284, 0.219, 12.884], [4.363, 3.54, 12.554], [8.932, 0.849, 6.873], [10.039, 9.264, 12.448], [9.318, 9.075, 5.555], [3.603, 5.219, 7.134], [0.397, 2.699, 7.125], [4.455, 2.186, 7.52], [5.073, 0.924, 6.683], [5.293, 7.48, 12.407], [0.652, 4.838, 11.594], [5.297, 2.321, 8.919], [10.45, 8.149, 7.663], [1.056, 3.74, 8.234], [2.834, 0.637, 10.242], [9.045, 8.014, 8.492], [8.076, 9.159, 7.914], [2.528, 6.036, 24.478], [6.089, 10.195, 20.804], [9.523, 6.036, 24.474], [9.586, 8.871, 19.212], [9.437, 10.199, 20.801], [4.282, 6.305, 20.413], [9.541, 2.22, 20.514], [7.778, 1.116, 20.367], [9.517, 3.226, 24.534], [2.522, 0.785, 24.484], [0.774, 2.077, 24.112], [0.778, 0.824, 22.528], [9.422, 3.726, 19.083], [9.53, 9.915, 23.014], [9.528, 0.787, 24.486], [0.774, 3.55, 22.726], [4.276, 7.325, 24.11], [1.028, 1.505, 16.181], [6.334, 8.941, 17.098], [6.025, 8.475, 24.537], [7.789, 6.344, 20.439], [6.021, 0.785, 24.47], [2.503, 8.85, 19.091], [7.783, 0.818, 22.528], [2.526, 4.663, 23.006], [9.466, 4.917, 20.83], [2.505, 2.219, 20.49], [0.812, 10.169, 18.95], [6.021, 3.645, 19.306], [6.013, 2.209, 20.716], [9.521, 4.661, 23.008], [7.761, 6.072, 22.528], [0.768, 6.292, 20.426], [4.243, 1.066, 20.398], [0.749, 2.397, 18.67], [6.018, 4.665, 23.01], [2.528, 3.228, 24.535], [7.776, 7.834, 19.06], [2.526, 8.478, 24.536], [4.235, 10.206, 18.897], [2.621, 8.626, 17.118], [6.01, 4.904, 20.876], [7.78, 8.796, 22.725], [7.694, 0.312, 15.797], [6.021, 6.033, 24.488], [9.17, 8.966, 17.069], [4.263, 0.816, 22.523], [2.59, 4.918, 20.842], [6.026, 9.907, 23.007], [6.018, 3.226, 24.535], [2.542, 10.204, 20.862], [4.276, 8.792, 22.717], [7.755, 10.368, 18.642], [4.27, 2.076, 24.104], [2.613, 3.746, 19.099], [4.272, 3.54, 22.709], [5.994, 7.428, 20.743], [7.775, 7.325, 24.112], [0.778, 8.796, 22.715], [0.78, 6.073, 22.523], [7.768, 3.546, 22.715], [0.79, 1.058, 20.378], [0.778, 7.329, 24.106], [2.527, 9.914, 23.008], [4.28, 6.069, 22.526], [5.99, 8.852, 19.253], [7.709, 5.011, 18.868], [2.532, 7.416, 20.559], [7.771, 2.079, 24.106], [9.53, 8.475, 24.538], [4.36, 2.439, 18.762], [7.682, 2.522, 18.831], [2.212, 3.664, 17.058], [0.113, 7.252, 12.984], [4.392, 7.655, 18.833], [6.246, 10.412, 9.907], [5.455, 3.818, 13.645], [5.972, 10.272, 14.646], [8.09, 4.077, 14.28], [9.566, 7.443, 20.713], [3.375, 0.745, 16.595], [0.574, 7.126, 16.296], [3.956, 9.441, 14.527], [0.772, 4.922, 18.984], [4.336, 4.965, 18.835], [4.498, 7.298, 16.271], [10.046, 0.589, 14.452]]}, "run_times": ["melt and quench of 2 cells with the learned potential PET-MAD, 64 runs (159 atoms): 2,078 to 5,082 s each on 4 vCPUs (AMD EPYC, Intel Xeon).", "r²SCAN relaxation, 126 runs (159 atoms): 127 to 819 s each on 16 vCPUs (AMD EPYC, Intel Xeon).", "HSE06 single point, 4 runs (159 atoms): 568 to 1,014 s each on 16 vCPUs (AMD EPYC, Intel Xeon)."]}